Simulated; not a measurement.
{"step": "Al(CH3)2Cl* → Al(CH3)Cl* + CH3*", "covered_by": "CH3*, 7 in the cell, or 7.5 a nm²", "face": "NiAl(110)", "about": "Part of a network of reactions for the thermal atomic layer deposition of NiAl on itself. The slab was cut from the crystal at rev-vdW-DF2's lattice (a = 2.881 Å), and is 6.2 Å thick, with its lowest 50% of atoms held and Al and Ni outermost. In rev-vdW-DF2 it had the lowest surface energy of 8 endings of 5 low-index faces that aren't polar, each in its smallest cell, at chemical potentials midway between those of the film's equilibria with its two neighbouring solids. In rev-vdW-DF2's tests of this slab with Cl, CO and an adatom, a finer k-mesh than the energies' moved an energy of adsorption by up to 0.02 eV (1.2%), a wider cell (where the site was the same) by 0.01 eV (1.1%), and more held layers by 0.04 eV (2.9%), where the percentages are of those energies' mean size.", "method": "Plane-wave PAW DFT in our DFT code. rev-vdW-DF2 made the structures and vibrations, from starts that learned potentials proposed, and r²SCAN+rVV10, optB88-vdW and RPBE are single points on those structures. optB88-vdW is close kin to rev-vdW-DF2, so their agreement shows little. RPBE has no dispersion, so it binds large fragments too weakly, to the slab and to each other. A star marks what is adsorbed. Energies are electronic, with no zero-point energy unless they say so. PET-MAD ran with D3 dispersion. The slab is Al32Ni32, with its lowest 32 atoms held, in a cell of 0.94 nm² by 25 Å, with a dipole correction. Its k-mesh is 2×2 shifted for structures and 3×3 for energies, which are extrapolated from a Gaussian smearing of 0.2 eV. Each energy had a search for lower electronic states. rev-vdW-DF2's also tested for a magnet, and the other methods have spin only where it found one. In a bond or a structure the slab's atoms are marked (s) and the layer's (l), and z is from the slab's highest atom under the layer alone. Atoms count as bonded within 1.22 times the sum of their covalent radii plus 0.1 Å, and hollows of different stacking aren't told apart. Wavenumbers are with the slab held still, so by the reduced mass the stretch of a bond to one of its atoms is too low, by up to about half where that atom is much the lighter. The layer is held still too, so the stretch of a heavy atom's bond to one of its light atoms can be several times too low. The layer's copies are spectators, and whatever the equation names is added to them. Every structure has that same count, which stay whole on the slab but are arranged anew, and its energy is taken against the layer alone, as its own search arranged it, which needn't be the lowest way. What is added can squeeze the spectators into the rest of a small cell, which can cost more than on a wide face at this coverage. Only a metal atom that is added, bare or in a complex, may bond to spectators, and not if one of its ligands is their like. Any other bond to one counts as another species, and so as another step. Whether such a layer would form, or last at a process's temperature, isn't tested here. Each reactant and product is at its lowest found, in a cell of its own with the whole layer. But Al(CH3)2Cl* was sought by landing the free molecule, so a lower form may lie behind a barrier. A path may pass through such a form, and the values still count from the given one.", "the_layer_alone_in_rev-vdW-DF2": {"copies_by_their_bonds": {"C to 1 Al and 2 Ni": 4, "C to 1 Al": 3}}, "search": "The learned potential PET-MAD began 18 scans and 40 guesses with the bonds half made, tried tops in 96 further arrangements of the spectators, and refined the lowest. Another search began from a low pose of Al(CH3)2Cl* that DFT had relaxed. DFT tried only the lowest few paths, and a lower one may exist. Moves between sites, of the spectators too, are taken to be faster than the step.", "known_errors": ["Against 15 barriers of small molecules on Ru, Rh, Ir and NiAl, derived from measurements (three are those of functionals that match molecular beams, one of them RPBE), the mean absolute error was 0.41 eV (46% of the mean size) in rev-vdW-DF2, 0.50 (55%) in r²SCAN+rVV10, 0.35 (39%) in optB88-vdW and 0.16 (18%) in RPBE. On average rev-vdW-DF2 put the 7 from the gas 0.56 eV (77%) too low, the 5 splittings on the surface 0.29 eV (31%) too low and the 3 recombinations 0.28 eV (22%) too high. In rev-vdW-DF2, 29 differences between them of over 0.2 eV (0.87 on average) were 58% off, and 86% had the right sign. So rev-vdW-DF2 missed our pass mark (0.2 eV and 25%, with differences under 50% off and 85% right in sign). RPBE met it. Trends between faces are barely tested. No measured case had a halogen, a precursor or a large ligand, or was on Mo or a silicide.", "In all 26 whole reactions that were checked against tabulated enthalpies (of metal halides, carbonyls and RuO₄), all four methods put the way from the gaseous precursor to the film too far uphill, by a mean 1.6 to 1.9 eV a molecule (47% to 57% of the mean size). Their spread doesn't show this error, and how it's shared among the steps is unknown.", "That check is of clean faces. Among spectators only two values were checked, water's binding among O on Ru and CO's barrier to burning among O on Rh (with 0.44 of a layer, against the measured 0.5), and the mean absolute error was 0.18 eV (20% of the mean size) in rev-vdW-DF2, 0.33 (37%) in r²SCAN+rVV10, 0.18 (21%) in optB88-vdW and 0.27 (30%) in RPBE. These are too few for a pass.", "A lower arrangement may exist. A fragment that is no step's reactant has seldom had such a start.", "Of 161 random states and tops on covered faces, a search twice as long from another seed found one lower by over 0.1 eV for 29 (18%), by 1.12 eV at most, and only a higher one for 25. It found one for 1 of the 2 that had none.", "In 14 random cases with no spin in the narrower cells, VASP's r²SCAN+rVV10 gave the saddles' heights over their two ends within 0.008 eV of this program's on average (1.0% of their mean size), and 0.04 eV at worst."], "outcome": "The top is a saddle that was converged on DFT's forces, with a negative curvature along its mode. DFT relaxations from its two sides gave the structures before and after it. Those could stop at 0.05 eV/Å, so either may be a shelf and no true minimum.", "top_above_the_reactants_eV": {"covered": {"rev-vdW-DF2": 1.07, "r²SCAN+rVV10": 1.04, "optB88-vdW": 1.26, "RPBE": 2.21, "range": "1.17 eV, 84% of their mean size (0.22 eV without RPBE)"}, "clean": {"rev-vdW-DF2": 0.27, "r²SCAN+rVV10": 0.26, "optB88-vdW": 0.29, "RPBE": 0.32}}, "top_above_the_free_molecule_eV": {"covered": {"rev-vdW-DF2": 0.52, "r²SCAN+rVV10": 0.44, "optB88-vdW": 0.54, "RPBE": 2.46, "range": "2.02 eV, 204% of their mean size (0.10 eV without RPBE)", "signs": "agree"}, "clean": {"rev-vdW-DF2": -0.89, "r²SCAN+rVV10": -1.02, "optB88-vdW": -0.92, "RPBE": 0.06}}, "rise_of_the_top_from_the_clean_face_eV": {"rev-vdW-DF2": 1.41, "r²SCAN+rVV10": 1.46, "optB88-vdW": 1.46, "RPBE": 2.4, "range": "0.99 eV, 59% of their mean size (0.05 eV without RPBE)", "signs": "agree"}, "rates": {"about": "By transition-state theory, at kT/h over the highest in free energy of the top and the two sides, with no tunnelling, diffusion or count of equivalent paths. Where two fragments meet, a constant is per site, and is to be multiplied by both coverages. The adsorbate's atoms vibrate harmonically on a rigid slab, with imaginary modes and those under 50 cm⁻¹ raised to that, which understates the entropy of what is loosely bound. They leave out the layer's own vibrations and the entropy of its arrangements. The products apart have no energy here, so no rise to them is counted.", "°C": [200, 300, 400], "forward": {"rev-vdW-DF2_zero_point_change_to_the_top_eV": 0.02, "rev-vdW-DF2_prefactor_over_the_top_at_300_°C_per_s": "6.1e+09", "log10_rate_constant_per_s": {"rev-vdW-DF2": [-1.8, 0.2, 1.6], "r²SCAN+rVV10": [-1.4, 0.5, 1.8], "optB88-vdW": [-3.8, -1.4, 0.2], "RPBE": [-13.9, -9.8, -6.9], "range": [12.5, 10.3, 8.7], "range_without_RPBE": [2.4, 1.9, 1.6]}}, "from_the_gas": {"about": "Of an ideal gas that is trapped at every collision, and then either leaves or takes this step, on 15 sites a nm². It assumes a free way to where the path begins, which may be a ready hole in the layer, so the real chance may be orders of magnitude lower.", "collisions_per_site_and_s_at_10_Pa": [8400.0, 7600.0, 7000.0], "log10_chance_per_collision_if_the_way_in_is_free": {"rev-vdW-DF2": [-13.3, -12.1, -11.3], "r²SCAN+rVV10": [-12.4, -11.5, -10.7], "optB88-vdW": [-13.5, -12.3, -11.5], "RPBE": [-33.9, -29.2, -25.8], "range": [21.5, 17.7, 15.1], "range_without_RPBE": [1.1, 0.8, 0.8]}}}, "in_rev-vdW-DF2": {"apart": {"Al(CH3)2Cl*": "it lies clear of the slab", "CH3*": "C to 1 Al and 2 Ni"}, "along_the_path": {"before": {"eV_against_the_top_on_the_structures_mesh": -0.32, "parting_Al1–C2_Å": 2.1, "bonded": "Al to 2 Al and 2 Ni; C to 1 Ni; Cl to 1 Al"}, "top": {"eV_against_the_top_on_the_structures_mesh": 0.0, "parting_Al1–C2_Å": 3.09, "bonded": "Al to 2 Al and 2 Ni; C to 1 Al and 2 Ni; Cl to 1 Al"}, "after": {"eV_against_the_top_on_the_structures_mesh": -0.02, "parting_Al1–C2_Å": 3.37, "bonded": "Al to 2 Al and 2 Ni; C to 1 Al and 2 Ni; Cl to 1 Al"}}, "at_the_top": {"bonds_to_the_slab_Å": {"Al1–Ni(s)": [2.35, 2.72], "Al1–Al(s)": [2.89, 2.91], "C2–Ni(s)": [2.13, 2.29], "C2–Al(s)": [2.32], "Cl10–Al(s)": [2.62]}, "own_bonds_Å": {"Al1–C6": 1.98, "Al1–Cl10": 2.28}, "bader_charge_e": -0.15, "bader_charges_e": {"Al1": 1.87, "C2": -0.56, "C6": -0.68, "Cl10": -0.83}, "work_function_eV": {"the_layer_alone": 4.01, "with_it": 4.4}, "wavenumbers_cm-1": "73 99 117 142 161 195 210 221 253 261 345 360 432 480 604 639 655 714 1185 1225 1340 1397 1401 1412 2806 2912 2926 2952 2989 3051", "to_the_nearest_spectators_Å": ["H4–H(l) 1.73", "H4–H(l) 1.92", "Cl10–H(l) 2.40"], "structure_Å": "Al1 0.00 0.00 1.79; C2 1.40 2.71 1.28; H3 1.64 1.83 1.91; H4 2.33 3.31 1.40; H5 0.64 3.25 1.86; C6 -0.45 0.62 3.61; H7 -0.43 -0.28 4.25; H8 -1.42 1.12 3.77; H9 0.35 1.29 3.97; Cl10 2.09 -0.66 2.43; Al(s) -1.57 1.41 -0.21; Al(s) 1.87 -1.05 -0.16; Ni(s) 0.97 1.39 -0.34; Ni(s) -0.56 -0.82 -0.35; Al(s) 0.09 3.71 -0.35; Ni(s) 2.54 3.60 -0.49; H(l) 2.76 4.87 1.99; H(l) 3.91 2.90 2.40; H(l) 3.19 -2.78 2.13"}}, "notes": ["Al(CH3)2Cl* is bound differently on the clean face (Al to 1 Al and 1 Ni; Cl to 1 Al), so the two faces' values are of unlike states.", "In RPBE the reactant lies above the free molecule at this structure, so barriers and rates from that state mean little there."], "doubts": ["Some of these results are doubtful; see the notes after them."], "notes_on_the_results": {"doubts": ["In rev-vdW-DF2 2 of 5 starts of Al(CH3)2Cl* didn't stay as they were. The lowest of those bonded to a spectator, or changed or pushed off one, 0.12 eV below the given state, which may be short-lived.", "On a rigid slab the saddle has no imaginary mode, so its lowest one is left out of the rates."]}, "run_times": ["a search for a fragment's layers with the learned potential PET-MAD (128 atoms): 3,520 s on 16 vCPUs (AMD EPYC).", "anneals by molecular dynamics, and relaxations with a learned potential, and not DFT (92 atoms): 120 s on one shared H100.", "relaxations with a learned potential, and not DFT (92 atoms): 2 s on one shared H100.", "rev-vdW-DF2 relaxation of a slab in our DFT code, 5 runs (92 atoms): 35 to 114 s each on 16 vCPUs (AMD EPYC).", "rev-vdW-DF2 single point on a slab in our DFT code, with a search for lower electronic states, 4 runs (92 to 102 atoms): 59 to 254 s each on 16 vCPUs (AMD EPYC, Intel Xeon).", "a search for a fragment's poses with the learned potential PET-MAD (74 atoms): 633 s on 16 vCPUs (AMD EPYC).", "a search for a step's saddles with the learned potential PET-MAD, 3 runs (74 to 102 atoms): 426 to 2,276 s each on 16 vCPUs (AMD EPYC).", "a search for a fragment's poses among spectators with the learned potential PET-MAD (102 atoms): 833 s on 16 vCPUs (AMD EPYC).", "rev-vdW-DF2 search for a saddle and its ends in our DFT code, with the learned potential PET-MAD choosing the steps, 2 runs (102 atoms): 592 to 1,355 s each on 16 vCPUs (AMD EPYC, Intel Xeon).", "r²SCAN+rVV10 single point on a slab in our DFT code, with a search for lower electronic states, 2 runs (92 to 102 atoms): 139 to 205 s each on 16 vCPUs (AMD EPYC, Intel Xeon).", "optB88-vdW single point on a slab in our DFT code, with a search for lower electronic states, 2 runs (92 to 102 atoms): 36 to 126 s each on 16 vCPUs (AMD EPYC, Intel Xeon).", "RPBE single point on a slab in our DFT code, with a search for lower electronic states, 2 runs (92 to 102 atoms): 26 to 32 s each on 16 vCPUs (AMD EPYC).", "rev-vdW-DF2 force constants of an adsorbate by finite differences in our DFT code, 2 runs (102 atoms): 281 to 289 s each on 16 vCPUs (AMD EPYC)."]}